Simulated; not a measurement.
{"material": "amorphous SiO₂/largely crystalline HfO₂ with an oxide layer of 50% Ce and 50% Mg", "family": "dipole layers between amorphous silica and largely crystalline hafnia", "design": {"dopant": "Ce", "codopant": "Mg", "share": 50}, "added_cations_1e14_per_cm2": {"Ce": 3.63, "Mg": 3.63}, "method": "Learned potentials made this structure. NEP89 quenched the two films, and PET-MAD relaxed them, and then, with every mass set to 25 u, melted the middle of the stack at 5000 K, held it at 3200 K for 4.5 ps, cooled it to 1400 K in 9 ps and then to 100 K, and relaxed it. r²SCAN at 500 eV (PAW, Γ point, dipole correction) then relaxed it for up to 12 steps, towards 0.12 eV/Å. Atoms tagged 0 stayed where the potentials put them, and those tagged 2 moved as one body. The undoped stacks' and crystalline oxides' values were calculated beforehand in the DFT code, with the same PAW files. A threshold shift is the vacuum step of a blank, which is the same stack with a layer of HfO₂, less this stack's.", "check_against_measurements": "This method missed its check: for six elements, differences between mean shifts were 0.32 V off, where 0.25 was allowed and predicting no change gives 0.44. That supports a large change's direction, and not its size. The other quantities are unchecked. No measured shift was compared for Ce.", "limits": "There is no silicon channel, gate metal or fixed charge, and the layer was put at the interface by hand. The potentials have no explicit long-range electrostatics. PET-MAD's energies favour large dipoles more than r²SCAN's do, so it probably exaggerates differences between layers. The slab's free faces can set its gap. The melt's height is fixed by an assumed volume for each oxide, which the added thickness mostly repeats.", "note": "This is one small glass. Its step scatters from glass to glass by 0.6 to 1.2 V, depending on the layer, so only the mean of many is a prediction. A state's shares are as the DFT code divides it among the atoms, and another division would give other shares.", "zero_of_the_shifts": "The blank only adds HfO₂ to HfO₂, which should shift nothing, yet its vacuum step lies 0.26 ± 0.05 V from that of the stack with no layer, for an unknown cause. So the zero of these shifts is unsure by about that much, and those from the blank were mostly more negative than the measured ones.", "threshold_shift_of_all_cells_V": {"mean": -0.422, "standard_error": 0.064, "cells": 125, "mean_from_the_stack_with_no_layer": -0.147}, "r2SCAN": {"vacuum_step_hafnia_less_silica_eV": -1.065, "slab_gap_eV": 1.171, "highest_filled_state_shares": {"O": 0.94, "Si": 0.0, "Hf": 0.04, "Ce": 0.02, "Mg": 0.0}, "lowest_empty_state_shares": {"O": 0.03, "Si": 0.0, "Hf": 0.0, "Ce": 0.97, "Mg": 0.0}, "threshold_shift_V": 0.089, "largest_force_left_eV_per_angstrom": 0.09, "dopants": {"Ce": {"effective_coordination_number": 4.26, "oxygen_bond_angstrom": 2.165, "share_of_its_oxygens_on_Si": 0.37, "share_of_its_oxygens_on_Hf": 0.74}, "Mg": {"effective_coordination_number": 3.8, "oxygen_bond_angstrom": 1.992, "share_of_its_oxygens_on_Si": 0.62, "share_of_its_oxygens_on_Hf": 0.38}}, "Si_O_Si_bridges": 42, "oxygens_on_one_Si": 13, "O_O_bonds": 0}, "structure_from_the_learned_potentials": {"cell_angstrom": [10.5, 10.5, 29.0], "elements": "O O O O O O Si O Si Si Si O O O O O Si Si Si O O O O O O Si Si Si O O O Si O O O O Si O O O O Si O O O O Si Si O O Si Si O O Si O O O O O Si Si Si Si O O O Si O O O Si O O Hf O O Hf O Hf O O O Hf O Hf O O O O Hf O Hf Hf Hf Hf O O O O O O Hf O O O Hf O Hf O O O O Hf O O Hf Hf O O O Hf O O Hf O Hf O O O Hf Hf O O O Hf Hf O O O O Hf O O O O O O Ce O O O Ce Mg O O O O Mg Ce Ce O Mg Mg", "tags": "10111001101101000101001001100010000101111001000010001111001111100101010121112212222122111221211121121122211112112222121221122112211122122111222111111111111111111111", "positions_angstrom": [[7.99, 2.533, 10.137], [5.072, 6.774, 6.606], [5.818, 5.984, 9.984], [9.96, 8.102, 11.483], [2.041, 8.383, 11.607], [7.881, 7.636, 6.269], [1.552, 8.604, 6.612], [6.372, 8.45, 10.938], [4.317, 5.439, 9.862], [4.148, 9.952, 6.444], [7.083, 9.868, 11.262], [3.422, 6.267, 10.922], [2.979, 3.093, 6.513], [4.412, 2.165, 12.444], [3.766, 5.393, 8.336], [9.77, 1.144, 8.701], [4.413, 2.364, 6.745], [4.363, 0.611, 11.942], [8.202, 1.289, 9.105], [4.448, 3.944, 10.494], [1.189, 4.68, 8.095], [5.832, 3.13, 6.437], [7.654, 1.335, 16.912], [2.469, 7.542, 7.476], [9.342, 5.638, 5.548], [1.932, 6.837, 11.165], [0.644, 9.234, 11.566], [9.357, 4.074, 5.995], [6.7, 7.83, 8.461], [0.802, 9.751, 7.475], [1.241, 6.752, 9.698], [0.252, 5.694, 8.956], [4.373, 0.968, 5.897], [9.897, 6.681, 7.956], [2.63, 5.498, 6.013], [8.991, 5.758, 12.728], [3.447, 0.871, 8.898], [6.781, 4.168, 15.367], [0.608, 10.028, 10.162], [5.713, 4.389, 12.88], [8.184, 6.634, 10.521], [7.42, 2.819, 6.717], [1.883, 1.278, 8.715], [3.06, 4.285, 12.732], [0.444, 3.66, 5.907], [4.423, 2.023, 8.333], [1.805, 4.212, 6.638], [0.62, 0.262, 8.714], [5.933, 0.341, 11.768], [3.784, 10.035, 8.037], [9.432, 7.019, 6.416], [6.34, 7.835, 6.883], [3.552, 10.322, 13.029], [9.961, 5.129, 10.274], [6.821, 7.255, 9.966], [0.851, 6.116, 12.172], [8.34, 2.939, 5.309], [7.462, 1.465, 7.65], [0.517, 10.169, 12.904], [3.695, 0.593, 10.454], [4.414, 3.692, 12.079], [9.656, 6.488, 11.409], [2.781, 3.877, 14.273], [3.541, 6.37, 7.061], [8.438, 3.956, 7.393], [7.717, 10.436, 9.863], [2.795, 9.296, 5.739], [5.587, 4.816, 14.533], [5.598, 9.187, 6.319], [8.137, 9.74, 12.475], [0.24, 7.899, 5.872], [6.637, 0.554, 15.856], [7.669, 3.067, 21.673], [0.979, 1.332, 19.696], [2.142, 6.569, 19.511], [3.652, 6.489, 18.132], [7.669, 10.068, 21.674], [3.831, 1.313, 22.17], [10.016, 1.561, 15.638], [1.165, 6.562, 23.265], [7.713, 1.315, 23.63], [10.197, 6.564, 21.872], [10.196, 3.064, 21.874], [7.617, 3.234, 19.554], [2.46, 4.813, 23.642], [1.166, 3.062, 23.266], [5.935, 10.376, 18.674], [9.599, 8.499, 15.515], [8.488, 1.321, 19.903], [7.712, 4.815, 23.628], [6.42, 3.062, 23.26], [3.516, 8.305, 20.039], [9.083, 4.813, 22.158], [2.145, 3.057, 19.487], [4.948, 4.802, 18.532], [7.668, 9.829, 19.588], [0.019, 1.313, 23.686], [3.612, 4.794, 20.049], [8.935, 9.649, 18.047], [5.273, 1.312, 23.691], [9.81, 4.436, 15.78], [8.809, 3.195, 13.423], [1.166, 10.062, 23.266], [0.019, 4.814, 23.688], [2.419, 6.566, 21.684], [6.224, 6.473, 17.817], [10.143, 4.909, 18.023], [8.927, 4.845, 19.914], [4.616, 1.365, 18.101], [10.195, 10.062, 21.875], [1.041, 8.263, 19.349], [3.462, 10.106, 18.137], [4.944, 10.063, 21.878], [6.42, 6.562, 23.259], [2.46, 1.316, 23.643], [5.272, 8.312, 23.691], [4.806, 8.521, 18.475], [9.083, 1.313, 22.158], [3.557, 1.409, 19.993], [2.418, 3.067, 21.683], [7.67, 6.567, 21.673], [7.638, 6.609, 19.451], [8.817, 8.227, 20.143], [2.46, 8.315, 23.64], [3.832, 8.312, 22.169], [5.946, 2.892, 18.539], [0.002, 8.268, 17.352], [5.273, 4.812, 23.691], [7.712, 8.314, 23.628], [3.532, 3.196, 17.981], [2.042, 10.078, 19.517], [8.326, 2.913, 15.553], [0.018, 8.312, 23.688], [4.944, 3.063, 21.878], [4.185, 4.128, 15.073], [6.42, 10.062, 23.26], [9.083, 8.313, 22.158], [0.845, 3.112, 17.757], [2.13, 2.418, 14.514], [6.4, 4.936, 19.883], [4.944, 6.562, 21.877], [3.831, 4.812, 22.17], [2.418, 10.069, 21.684], [1.664, 8.328, 15.902], [9.074, 6.683, 17.943], [0.882, 10.16, 17.689], [5.41, 6.386, 14.761], [4.583, 8.294, 16.493], [9.928, 1.17, 17.933], [1.729, 4.957, 14.874], [1.047, 4.849, 19.617], [8.684, 3.391, 17.82], [9.023, 10.071, 14.331], [6.351, 7.61, 15.959], [7.344, 1.268, 14.534], [6.989, 9.478, 15.642], [5.128, 1.003, 16.197], [6.366, 8.198, 19.733], [2.046, 0.545, 13.845], [8.041, 3.922, 11.749], [3.014, 6.953, 15.906], [1.095, 6.384, 17.53], [0.811, 3.096, 15.802], [10.423, 5.364, 14.048]]}, "structure_after_r2SCAN": {"cell_angstrom": [10.5, 10.5, 29.0], "elements": "O O O O O O Si O Si Si Si O O O O O Si Si Si O O O O O O Si Si Si O O O Si O O O O Si O O O O Si O O O O Si Si O O Si Si O O Si O O O O O Si Si Si Si O O O Si O O O Si O O Hf O O Hf O Hf O O O Hf O Hf O O O O Hf O Hf Hf Hf Hf O O O O O O Hf O O O Hf O Hf O O O O Hf O O Hf Hf O O O Hf O O Hf O Hf O O O Hf Hf O O O Hf Hf O O O O Hf O O O O O O Ce O O O Ce Mg O O O O Mg Ce Ce O Mg Mg", "tags": "10111001101101000101001001100010000101111001000010001111001111100101010121112212222122111221211121121122211112112222121221122112211122122111222111111111111111111111", "positions_angstrom": [[7.954, 2.53, 10.113], [5.072, 6.774, 6.606], [5.8, 5.941, 10.0], [9.946, 8.094, 11.425], [2.019, 8.347, 11.633], [7.881, 7.636, 6.269], [1.552, 8.604, 6.612], [6.349, 8.416, 10.934], [4.287, 5.412, 9.86], [4.148, 9.952, 6.444], [7.049, 9.864, 11.151], [3.402, 6.226, 10.944], [2.979, 3.093, 6.513], [4.381, 2.094, 12.405], [3.766, 5.393, 8.336], [9.77, 1.144, 8.701], [4.413, 2.364, 6.745], [4.338, 0.539, 11.915], [8.202, 1.289, 9.105], [4.347, 3.876, 10.386], [1.189, 4.68, 8.095], [5.832, 3.13, 6.437], [7.383, 1.324, 16.521], [2.469, 7.542, 7.476], [9.342, 5.638, 5.548], [1.911, 6.812, 11.158], [0.631, 9.221, 11.551], [9.357, 4.074, 5.995], [6.7, 7.83, 8.461], [0.802, 9.751, 7.475], [1.246, 6.746, 9.685], [0.252, 5.694, 8.956], [4.373, 0.968, 5.897], [9.897, 6.681, 7.956], [2.63, 5.498, 6.013], [8.906, 5.806, 12.664], [3.447, 0.871, 8.898], [6.735, 4.369, 15.04], [0.624, 10.009, 10.147], [5.575, 4.384, 12.673], [8.165, 6.615, 10.452], [7.42, 2.819, 6.717], [1.883, 1.278, 8.715], [2.928, 4.129, 12.627], [0.444, 3.66, 5.907], [4.423, 2.023, 8.333], [1.805, 4.212, 6.638], [0.62, 0.262, 8.714], [5.902, 0.32, 11.669], [3.784, 10.035, 8.037], [9.432, 7.019, 6.416], [6.34, 7.835, 6.883], [3.585, 10.214, 13.01], [9.945, 5.13, 10.256], [6.786, 7.231, 9.949], [0.812, 6.097, 12.153], [8.34, 2.939, 5.309], [7.462, 1.465, 7.65], [0.502, 10.147, 12.884], [3.641, 0.548, 10.446], [4.295, 3.592, 11.961], [9.621, 6.5, 11.365], [2.719, 3.744, 14.192], [3.541, 6.37, 7.061], [8.438, 3.956, 7.393], [7.658, 10.409, 9.745], [2.795, 9.296, 5.739], [5.447, 4.892, 14.278], [5.598, 9.187, 6.319], [8.195, 9.827, 12.263], [0.24, 7.899, 5.872], [6.373, 0.615, 15.41], [7.293, 3.067, 21.245], [0.651, 1.304, 19.33], [1.825, 6.562, 19.089], [3.346, 6.53, 17.688], [7.292, 10.068, 21.246], [3.454, 1.314, 21.742], [9.794, 1.587, 15.325], [0.789, 6.562, 22.838], [7.336, 1.316, 23.202], [9.821, 6.564, 21.444], [9.82, 3.064, 21.446], [7.257, 3.235, 19.14], [2.084, 4.813, 23.214], [0.789, 3.062, 22.838], [5.596, 10.396, 18.247], [9.313, 8.403, 15.189], [8.128, 1.322, 19.49], [7.336, 4.815, 23.201], [6.044, 3.062, 22.832], [3.173, 8.327, 19.607], [8.706, 4.814, 21.73], [1.822, 3.056, 19.099], [4.616, 4.798, 18.084], [7.315, 9.834, 19.165], [-0.357, 1.313, 23.258], [3.27, 4.805, 19.6], [8.613, 9.65, 17.633], [4.897, 1.312, 23.263], [9.642, 4.424, 15.516], [8.772, 3.233, 13.167], [0.79, 10.062, 22.838], [-0.358, 4.814, 23.26], [2.043, 6.566, 21.256], [5.916, 6.449, 17.37], [9.833, 4.916, 17.66], [8.562, 4.84, 19.504], [4.281, 1.372, 17.648], [9.819, 10.063, 21.447], [0.712, 8.256, 18.975], [3.13, 10.12, 17.677], [4.567, 10.063, 21.45], [6.043, 6.562, 22.831], [2.084, 1.316, 23.215], [4.896, 8.312, 23.263], [4.472, 8.548, 18.057], [8.706, 1.313, 21.73], [3.227, 1.4, 19.554], [2.041, 3.068, 21.255], [7.294, 6.567, 21.245], [7.284, 6.603, 19.021], [8.451, 8.227, 19.71], [2.084, 8.315, 23.212], [3.456, 8.313, 21.741], [5.613, 2.892, 18.089], [-0.311, 8.24, 17.022], [4.896, 4.813, 23.263], [7.336, 8.314, 23.2], [3.182, 3.191, 17.552], [1.732, 10.071, 19.101], [8.111, 2.94, 15.273], [-0.358, 8.312, 23.26], [4.567, 3.063, 21.45], [4.133, 4.127, 14.933], [6.043, 10.062, 22.832], [8.707, 8.313, 21.73], [0.509, 3.086, 17.47], [2.112, 2.278, 14.482], [6.037, 4.93, 19.449], [4.568, 6.562, 21.449], [3.454, 4.812, 21.742], [2.041, 10.069, 21.256], [1.414, 8.366, 15.503], [8.758, 6.679, 17.563], [0.567, 10.141, 17.293], [5.143, 6.449, 14.369], [4.325, 8.344, 16.061], [9.625, 1.168, 17.619], [1.617, 4.801, 14.738], [0.716, 4.864, 19.249], [8.368, 3.383, 17.434], [8.912, 10.135, 14.173], [6.111, 7.684, 15.539], [7.118, 1.403, 14.154], [6.749, 9.548, 15.179], [4.855, 1.032, 15.754], [6.018, 8.2, 19.286], [2.077, 0.355, 13.913], [7.908, 4.029, 11.614], [2.786, 7.006, 15.484], [0.783, 6.392, 17.143], [0.63, 3.056, 15.543], [10.346, 5.346, 13.907]]}, "run_times": ["melt and quench of 2 cells with the learned potential PET-MAD, 64 runs (164 atoms): 2,116 to 5,305 s each on 4 vCPUs (AMD EPYC, Intel Xeon).", "r²SCAN relaxation, 128 runs (164 atoms): 418 to 20,547 s each on 16 vCPUs (AMD EPYC, Intel Xeon).", "HSE06 single point, 4 runs (164 atoms): 503 to 865 s each on 16 vCPUs (AMD EPYC, Intel Xeon)."]}